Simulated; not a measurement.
{"formula": "AuNpN", "space_group": "P4/nmm", "property": "band gap", "method": {"name": "HSE06, without phonons or spin–orbit coupling", "program": "dft", "known_error": "In our tests HSE06 left no gap in two magnets that are measured to have one of about 1 eV or more."}, "notes": ["The calculation keeps the crystal's symmetry, so it could miss a gap that needs orbitals or charges to order, or atoms to pair.", "The remaining notes are on the crystal's structure and ground state.", "A partly filled 5f shell has several states in r²SCAN, and a calculation can end in one that is up to 0.1 eV per atom above the lowest, with another gap and another ranking of the magnetic orders. In our tests, r²SCAN's volumes for metals with moments on uranium, plutonium or americium ran from 6% too small to 15% too large.", "The ground state's moments on neptunium are the spins alone, without the orbital moments that spin–orbit coupling brings. The real moments on neptunium, and their order, may be quite different, and in many such metals they vanish.", "DFT can miss strong correlation in the 5f bands of neptunium, so the real states at the Fermi level may be quite different.", "r²SCAN can give a metal moments that are too large, or that the real one lacks, and can choose the wrong order."], "caution": "Some of these results are doubtful; see the notes after them.", "values": {"band_gap_eV": 0.0}, "structure": {"origin_choice": 2, "cell": {"a": 3.903, "c": 7.151}, "sites": [["Au", "2c", 0.25, 0.25, 0.4167], ["Np", "2c", 0.25, 0.25, 0.8458], ["N", "2a", 0.75, 0.25, 0]], "relaxed_in": "r²SCAN", "starting_structure": "a calculated one from the Alexandria database"}, "ground_state": {"method": "r²SCAN", "program": "dft", "energy_above_hull_meV_per_atom": 0, "band_gap_eV": 0.0, "band_gap_with_spin_orbit_eV": 0.0, "magnetic_order": "ferromagnetic"}, "notes_on_the_results": {"notes": ["Neither spin has a gap at the Fermi level in HSE06.", "HSE06's state is the lower of two that were found with the d or f orbitals filled differently, by 86 meV per atom."]}, "run_times": {"this_property": ["HSE06 single point with band energies, 4 runs (6 atoms, 128 k-points, bands at 8 k-points, spin-polarised): 89 s to 4.2 min each on 16 vCPUs (AMD EPYC), summing to 10 min.", "PBEsol+U single point, 3 runs (6 atoms, 32 k-points, spin-polarised): 5 to 9 s each on 4 vCPUs (Intel Xeon), summing to 21 s.", "PBEsol+U search for the lowest filling of the orbitals (6 atoms, 32 k-points, spin-polarised, light settings): 49 s on 4 vCPUs (Intel Xeon 6975P-C).", "Together these used 2.9 vCPU-hours."]}}